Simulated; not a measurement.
{"formula": "C12H16CuN2O8", "space_group": "P-1", "property": "band gap and magnetic moments under pressure", "method": {"name": "r²SCAN+rVV10, from cells of slightly less and more volume with the shape and atoms relaxed, at 0 K", "program": "dft", "known_error": "In our tests of r²SCAN on nine mostly stiff crystals without moments, the gap's dE/d ln V was on average 1.0 eV from the measured one and its dE/dP 7 meV per GPa, though a soft crystal's error per GPa can be many times that, and those tests say nothing of a magnet's slopes."}, "notes": ["Its molecules, chains or layers are only weakly bound to one another, so the modulus, and any slope per GPa, is rough.", "The remaining notes are on the crystal's structure and ground state.", "r²SCAN binds monovalent Cu in oxides too weakly against divalent Cu and the metal, by about 0.1 eV for each Cu atom in our test against measurement. So it makes Cu₂O unstable against CuO and Cu, though the real one is stable.", "Without a U, the gap in r²SCAN+rVV10 of a compound with moments on an open d shell can be several times too narrow.", "r²SCAN+rVV10 can choose the wrong magnetic order, or give one to a crystal that really has none."], "caution": "The crystal's structure or ground state is in some doubt; see the notes after the results.", "structure": {"cell": {"a": 6.176, "b": 6.654, "c": 9.219, "alpha": 99.41, "beta": 104.95, "gamma": 109.14}, "sites": [["N", "2i", 0.2277, 0.132, 0.2169], ["H", "2i", 0.0582, 0.9326, 0.6988], ["H", "2i", 0.0677, 0.6596, 0.878], ["H", "2i", 0.137, 0.3452, 0.8496], ["H", "2i", 0.244, 0.7567, 0.055], ["H", "2i", 0.1766, 0.653, 0.5776], ["H", "2i", 0.209, 0.1881, 0.5813], ["H", "2i", 0.3757, 0.3042, 0.8758], ["H", "2i", 0.4674, 0.7888, 0.8501], ["Cu", "1a", 0, 0, 0], ["C", "2i", 0.1381, 0.1279, 0.3347], ["C", "2i", 0.2963, 0.6687, 0.3107], ["C", "2i", 0.2865, 0.1933, 0.4886], ["C", "2i", 0.3707, 0.7179, 0.5993], ["C", "2i", 0.4626, 0.7313, 0.4771], ["C", "2i", 0.469, 0.2106, 0.249], ["O", "2i", 0.0714, 0.5696, 0.2829], ["O", "2i", 0.1712, 0.799, 0.9602], ["O", "2i", 0.2432, 0.2921, 0.9169], ["O", "2i", 0.3956, 0.7244, 0.2126]], "relaxed_in": "r²SCAN+rVV10", "starting_structure": "a measured one from the Crystallography Open Database"}, "values": {"gap_slope_with_pressure_meV_per_GPa": -162, "gap_slope_with_log_volume_eV": 3.31, "least_direct_gap_slope_with_log_volume_eV": 3.31, "log_moment_slope_with_log_volume": null, "hydrostatic_bulk_modulus_GPa": 20.4}, "ground_state": {"method": "r²SCAN+rVV10", "program": "dft", "energy_above_hull_meV_per_atom": 165, "band_gap_eV": 1.78, "magnetic_order": "ferromagnetic", "kind_of_order_is_decided_in_this_method": false}, "notes_on_the_results": {"notes": ["With 2% less and more volume (steps of 0.02 in ln V), and the shape and atoms relaxed, in the same magnetic order, the pressure changes by +0.44 and −0.38 GPa, which is a bulk modulus of 20.4 GPa. Each 1% of volume changes a by 0.39%, b by 0.58% and c by −0.08%, and the angles too.", "The r²SCAN+rVV10 gap changes by −67 meV when squeezed and by +66 meV when stretched, so dE/d ln V is 3.31 eV and dE/dP is −162.4 meV per GPa.", "The gap stays direct, so the least direct gap has nearly the same slope.", "The moments are too weak for a slope, at 0.030 μB per atom. From the squeezed cell to the stretched one, the integral of the spin density's size is 0.030, 0.030 and 0.030 μB per atom.", "The remaining notes are on the crystal's structure and ground state.", "Its volume ends 6% smaller than in the measured structure from which it began. The calculation leaves out thermal and zero-point expansion.", "The magnetic order is undecided, since the lowest states are too close to rank with confidence.", "The gap depends on the order: in r²SCAN+rVV10 and on the same k-points, another state, with opposed spins and no net moment, has a gap that is 0.07 eV wider."]}, "run_times": {"this_property": ["r²SCAN+rVV10 relaxation in a fixed cell, 11 runs (39 atoms, 120 k-points, spin-polarised): from 49 s (1 step) to 3.5 min (7 steps) on 16 vCPUs (Intel Xeon), summing to 22 min.", "r²SCAN+rVV10 single point with band energies, 3 runs (39 atoms, 120 k-points, bands at 78 k-points, spin-polarised): 49 to 56 s each on 16 vCPUs (Intel Xeon), summing to 2.6 min.", "Together these used 6.5 vCPU-hours."]}}